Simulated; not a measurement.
{"formula": "La4AlSbN", "space_group": "Cmcm", "property": "relaxed structure and formation energy", "method": {"name": "r²SCAN+rVV10", "program": "dft", "known_error": "On compounds with a large volume per atom in our tests, it missed measured formation enthalpies by 0.06 eV per atom and volumes by 1.7% on average. Its competing phases and elements may have used any of our builds. Put on one zero, their energies agreed within 0.13 meV per atom in nine of ten, but about one magnetic run in fifty ended in another state."}, "notes": ["DFT took every step of the relaxation. No distortion of lower symmetry was looked for, except any that an order of spins or orbitals brings, so the crystal may be unstable against one.", "The values with spin–orbit coupling rest on a further run, with no atom moved and the spins started along c. All the others leave it out.", "The hull is built from a list of measured and predicted phases of these elements, in the same method. Most of those were relaxed by a learned potential and then loosely by DFT, which in a few left the potential's cell as it was.", "The states at the Fermi level are averaged over about 0.1 eV.", "A label such as La1 counts that element's sites, in the structure's order.", "The formation energy is relative to double hcp La, fcc Al, rhombohedral Sb and N₂ molecules.", "Our list of phases has no other structure of this formula, so none was compared."], "caution": "Some of these results are doubtful; see the notes after them.", "structure": {"cell": {"a": 6.984, "b": 16.699, "c": 7.002}, "sites": [["La", "4c", 0, 0.0815, 0.25], ["La", "4c", 0, 0.4148, 0.25], ["La", "8d", 0.25, 0.25, 0], ["Al", "4c", 0, 0.8859, 0.25], ["Sb", "4c", 0, 0.6091, 0.25], ["N", "4c", 0, 0.2366, 0.25]], "relaxed_in": "r²SCAN+rVV10", "before_relaxation": {"source": "a calculated one from the Alexandria database", "space_group": "Cmcm", "cell": {"a": 7.049, "b": 16.574, "c": 7.047}, "sites": [["La", "4c", 0, 0.0829, 0.25], ["La", "4c", 0, 0.4116, 0.25], ["La", "8d", 0.25, 0.25, 0], ["Al", "4c", 0, 0.8857, 0.25], ["Sb", "4c", 0, 0.6088, 0.25], ["N", "4c", 0, 0.2469, 0.25]]}}, "values": {"formation_energy_eV_per_atom": -0.983, "energy_above_hull_meV_per_atom": 100, "cohesive_energy_eV_per_atom": 5.02, "band_gap_eV": 0.0, "states_at_fermi_level_per_eV_per_atom": 0.7, "unenhanced_sommerfeld_coefficient_mJ_per_K2_per_mol_of_atoms": 1.65, "density_g_per_cm3": 5.84, "volume_Å3_per_atom": 29.16, "magnetic_order": "ferromagnetic", "kind_of_order_is_decided_in_this_method": false, "net_moment_μB_per_formula_unit": 0.6, "formation_energy_with_spin_orbit_eV_per_atom": -0.985, "band_gap_with_spin_orbit_eV": 0.0, "states_at_fermi_level_with_spin_orbit_per_eV_per_atom": 0.69, "dimensions_of_bonding": 3, "is_polar": false, "nearest_neighbours_Å": {"La–N": 2.48, "La–Sb": 3.24, "La–Al": 3.27}, "neighbours": {"La1": "1 N at 2.59 Å, 3 Al (1 at 3.27 and 2 at 3.54 Å), 2 Sb at 3.52 Å and 4 La at 3.75 Å", "La2": "1 N at 2.98 Å, 3 Sb (1 at 3.24 and 2 at 3.52 Å), 2 Al at 3.53 Å and 4 La at 3.70 Å", "La3": "2 N at 2.48 Å (180° apart), 2 Al at 3.36 Å, 2 Sb at 3.41 Å and 8 La at 3.49 to 3.75 Å", "Al": "9 La at 3.27 to 3.54 Å", "Sb": "9 La (1 at 3.24, 4 at 3.41 and 4 at 3.52 Å)", "N": "6 La (4 at 2.48, 1 at 2.59 and 1 at 2.98 Å) [NLa₆ octahedron, uneven bonds, angles 85 to 95°]"}, "lowest_mixture_of_other_formulas": [{"formula": "La3AlN", "space_group": "Pm-3m", "share_of_atoms": 0.357, "formation_energy_eV_per_atom": -0.906, "structure_is_from": "the Materials Project"}, {"formula": "La2SbN", "space_group": "P4/nmm", "share_of_atoms": 0.286, "formation_energy_eV_per_atom": -1.608, "structure_is_by_analogy": true}, {"formula": "La2Sb", "space_group": "I4/mmm", "share_of_atoms": 0.214, "formation_energy_eV_per_atom": -1.091, "structure_is_from": "the Materials Project"}, {"formula": "LaAl", "space_group": "Cmcm", "share_of_atoms": 0.143, "formation_energy_eV_per_atom": -0.467, "structure_is_from": "the Materials Project"}], "energy_above_that_mixture_meV_per_atom": 100, "lower_form_from_a_second_start": {"space_group": "Cmcm", "cell": {"a": 6.904, "b": 17.304, "c": 6.884}, "sites": [["La", "4c", 0, 0.0669, 0.25], ["La", "4c", 0, 0.4158, 0.25], ["La", "8d", 0.25, 0.25, 0], ["Al", "4c", 0, 0.8854, 0.25], ["Sb", "4c", 0, 0.6106, 0.25], ["N", "4c", 0, 0.2781, 0.25]]}}, "notes_on_the_results": {"notes": ["Started from a learned potential's guess instead, DFT relaxes the crystal into another form, with space group Cmcm and 29.37 Å³ per atom, which is 8 meV per atom lower, and which the energy above the hull doesn't count. That form is ferromagnetic, with moments of up to 0.10 μB within atomic spheres.", "Neighbours in that form: La1 has 3 Al (1 at 3.14 and 2 at 3.54 Å), 2 Sb at 3.53 Å, 1 N at 3.65 Å and 4 La at 4.00 Å. La2 has 1 N at 2.38 Å, 3 Sb (1 at 3.37 and 2 at 3.47 Å), 2 Al at 3.49 Å and 4 La at 3.76 Å. La3 has 2 N at 2.49 Å (180° apart), 2 Al at 3.38 Å, 2 Sb at 3.43 Å and 8 La at 3.44 to 4.00 Å. Al has 9 La at 3.14 to 3.54 Å. Sb has 9 La at 3.37 to 3.53 Å. N has 6 La (1 at 2.38, 4 at 2.49 and 1 at 3.65 Å) [NLa₅ square pyramid].", "The other values and the later notes are of the crystal, and not of that form.", "The magnetic order is undecided, since a rougher run with opposed spins, which are slight within the atomic spheres, ended near or below parallel spins and wasn't followed up. DFT often gives a metal weak moments that the real one lacks, so this one's may not be real."]}, "run_times": {"relaxation_and_ground_state": ["The learned potential PET-MAD, first guess at the structure, which DFT may not use (14 atoms): 15 s on 4 vCPUs (AMD EPYC).", "r²SCAN+rVV10 single point, 4 runs (14 atoms): from 31 s (90 k-points, light settings) to 87 s (36 k-points, spin-polarised) on 4 vCPUs (Intel Xeon), summing to 3.5 min.", "r²SCAN+rVV10 single point, 23 runs: from 11 s to 80 s (both of those: 14 atoms, 90 k-points, spin-polarised, light settings) on 16 vCPUs, summing to 10 min.", "r²SCAN+rVV10 relaxation, 4 runs (14 atoms): from 16 s (120 k-points, 6 steps) to 2.2 min (120 k-points, spin-polarised, 6 steps) on 16 vCPUs, summing to 3.8 min.", "r²SCAN+rVV10 single point with band energies (14 atoms, 200 k-points, bands at 110 k-points, spin-polarised): 79 s on 16 vCPUs (Intel Xeon).", "r²SCAN+rVV10 single point with density of states (14 atoms, 48 k-points, 384-point k-mesh for the density of states, spin-polarised): 51 s on 16 vCPUs (Intel Xeon).", "r²SCAN+rVV10+SOC single point with density of states (14 atoms, 48 k-points, 384-point k-mesh for the density of states): 2.6 min on 16 vCPUs (Intel Xeon).", "Together these used 5.2 vCPU-hours."]}}